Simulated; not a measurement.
{"material": "amorphous SiO₂/largely crystalline HfO₂ with an oxide layer of 50% Sc and 50% V", "family": "dipole layers between amorphous silica and largely crystalline hafnia", "design": {"dopant": "Sc", "codopant": "V", "share": 50}, "added_cations_1e14_per_cm2": {"Sc": 3.63, "V": 3.63}, "method": "Learned potentials made this structure. NEP89 quenched the two films, and PET-MAD relaxed them, and then, with every mass set to 25 u, melted the middle of the stack at 5000 K, held it at 3200 K for 4.5 ps, cooled it to 1400 K in 9 ps and then to 100 K, and relaxed it. r²SCAN at 500 eV (PAW, Γ point, dipole correction) then relaxed it for up to 12 steps, towards 0.12 eV/Å. Atoms tagged 0 stayed where the potentials put them, and those tagged 2 moved as one body. The undoped stacks' and crystalline oxides' values were calculated beforehand in the DFT code, with the same PAW files. A threshold shift is the vacuum step of a blank, which is the same stack with a layer of HfO₂, less this stack's.", "check_against_measurements": "This method missed its check: for six elements, differences between mean shifts were 0.32 V off, where 0.25 was allowed and predicting no change gives 0.44. That supports a large change's direction, and not its size. The other quantities are unchecked. Measured with Sc alone, in other stacks: −0.05 V for a whole film of its oxide, with fixed charge taken out (Adachi et al., ECS Transactions 11(4), 157, 2007). No measured shift was compared for V.", "limits": "There is no silicon channel, gate metal or fixed charge, and the layer was put at the interface by hand. The potentials have no explicit long-range electrostatics. PET-MAD's energies favour large dipoles more than r²SCAN's do, so it probably exaggerates differences between layers. The slab's free faces can set its gap. The melt's height is fixed by an assumed volume for each oxide, which the added thickness mostly repeats.", "note": "This is one small glass. Its step scatters from glass to glass by 0.6 to 1.2 V, depending on the layer, so only the mean of many is a prediction. A state's shares are as the DFT code divides it among the atoms, and another division would give other shares.", "zero_of_the_shifts": "The blank only adds HfO₂ to HfO₂, which should shift nothing, yet its vacuum step lies 0.26 ± 0.05 V from that of the stack with no layer, for an unknown cause. So the zero of these shifts is unsure by about that much, and those from the blank were mostly more negative than the measured ones. This layer's mean shift is negative from the blank and positive from the stack with no layer, so the calculation doesn't show which way it moves a threshold.", "threshold_shift_of_all_cells_V": {"mean": -0.174, "standard_error": 0.071, "cells": 126, "mean_from_the_stack_with_no_layer": 0.092}, "r2SCAN": {"vacuum_step_hafnia_less_silica_eV": -2.137, "slab_gap_eV": 2.394, "highest_filled_state_shares": {"Si": 0.03, "O": 0.95, "Hf": 0.01, "Sc": 0.02, "V": 0.0}, "lowest_empty_state_shares": {"Si": 0.0, "O": 0.27, "Hf": 0.03, "Sc": 0.01, "V": 0.69}, "threshold_shift_V": 0.162, "largest_force_left_eV_per_angstrom": 0.104, "dopants": {"Sc": {"effective_coordination_number": 4.17, "oxygen_bond_angstrom": 2.047, "share_of_its_oxygens_on_Si": 0.31, "share_of_its_oxygens_on_Hf": 0.44}, "V": {"effective_coordination_number": 3.96, "oxygen_bond_angstrom": 1.727, "share_of_its_oxygens_on_Si": 0.0, "share_of_its_oxygens_on_Hf": 0.69}}, "Si_O_Si_bridges": 45, "oxygens_on_one_Si": 6, "O_O_bonds": 0}, "structure_from_the_learned_potentials": {"cell_angstrom": [10.5, 10.5, 30.0], "elements": "Si Si O O O Si O Si Si O O Si O O Si O O O O O O Si O O Si Si Si Si O O O Si O O O O Si O Si O O O O O Si O O O Si O O Si O Si O O Si O O O Si O Si O O O O O Si O Si O O O O Hf O Hf O Hf O O Hf O Hf Hf O O Hf O O O Hf O Hf O Hf O O O Hf O Hf O Hf Hf O Hf O O O O O O O O O O O O Hf O O O O Hf Hf O O Hf O O O Hf Hf Hf O Hf O O Hf O O O O O O O Sc O O V O Sc O O V Sc Sc O O O O V O V O O", "tags": "011011000100011110110110101111011001110111111100100100111010000011000100212111112222122221121212211111221112212111212121221212121222212221112211111111111111111111111111", "positions_angstrom": [[5.265, 9.789, 6.495], [7.589, 5.753, 9.529], [2.777, 7.601, 12.185], [4.364, 3.748, 6.899], [8.712, 5.315, 10.626], [1.862, 6.224, 12.244], [2.082, 4.79, 7.55], [4.171, 7.804, 8.508], [0.012, 1.104, 7.222], [3.586, 2.167, 12.087], [4.382, 6.175, 8.227], [0.307, 8.926, 6.23], [2.952, 1.602, 7.705], [9.056, 1.841, 11.43], [8.752, 9.13, 11.317], [7.073, 1.067, 13.074], [5.392, 7.744, 12.328], [5.263, 8.869, 7.872], [10.496, 3.874, 11.881], [7.651, 10.266, 10.858], [6.665, 4.502, 9.02], [4.103, 8.364, 11.632], [1.794, 2.932, 9.448], [0.81, 10.486, 6.333], [7.56, 1.231, 11.525], [8.231, 9.89, 6.467], [0.437, 10.498, 13.223], [6.784, 7.039, 11.934], [2.766, 4.87, 12.244], [3.257, 1.5, 16.39], [0.596, 0.721, 8.72], [7.599, 1.919, 14.354], [1.037, 6.462, 13.593], [3.448, 6.298, 5.859], [4.139, 8.991, 5.569], [8.012, 8.053, 12.259], [3.15, 0.65, 11.737], [6.691, 2.411, 10.896], [2.056, 1.378, 9.038], [4.222, 9.958, 11.963], [9.341, 8.36, 10.024], [2.615, 1.296, 19.312], [6.669, 6.823, 10.314], [6.436, 2.708, 15.139], [10.272, 4.913, 10.614], [4.836, 3.927, 13.537], [1.498, 8.148, 5.439], [10.365, 4.466, 9.026], [9.719, 2.68, 12.63], [6.758, 9.815, 5.808], [2.825, 8.132, 7.65], [5.88, 3.397, 9.926], [8.307, 6.558, 8.319], [2.994, 7.885, 6.042], [4.046, 8.124, 10.047], [2.804, 0.548, 10.16], [3.949, 3.776, 12.183], [8.932, 0.849, 6.858], [9.95, 9.828, 12.132], [9.318, 9.075, 5.541], [3.603, 5.219, 7.12], [0.397, 2.699, 7.111], [4.455, 2.186, 7.506], [5.073, 0.924, 6.669], [4.776, 4.143, 10.832], [0.864, 6.072, 10.942], [5.297, 2.321, 8.905], [10.45, 8.149, 7.648], [1.056, 3.74, 8.22], [0.678, 1.158, 16.451], [9.045, 8.014, 8.478], [8.076, 9.159, 7.9], [2.1, 5.636, 24.501], [5.543, 6.812, 14.829], [9.096, 5.636, 24.498], [9.262, 8.504, 19.021], [7.123, 4.118, 19.057], [3.808, 6.462, 20.566], [0.555, 7.669, 19.081], [7.441, 0.393, 20.374], [9.089, 2.827, 24.557], [2.095, 0.386, 24.507], [0.347, 1.678, 24.135], [0.351, 0.424, 22.552], [9.034, 3.086, 19.265], [9.103, 9.515, 23.038], [9.101, 0.387, 24.509], [0.346, 3.15, 22.749], [3.848, 6.926, 24.134], [2.05, 8.732, 17.004], [0.718, 5.18, 18.762], [5.598, 8.076, 24.561], [7.556, 5.965, 20.312], [5.594, 0.386, 24.494], [1.838, 6.846, 17.761], [7.356, 0.419, 22.551], [2.099, 4.264, 23.03], [8.17, 1.248, 18.498], [2.157, 4.438, 20.896], [5.369, 4.586, 20.879], [9.291, 0.465, 16.983], [8.396, 6.523, 18.462], [9.093, 4.261, 23.032], [7.334, 5.672, 22.551], [0.41, 6.146, 20.546], [3.789, 10.481, 20.368], [0.406, 6.548, 16.363], [5.591, 4.266, 23.034], [2.1, 2.828, 24.558], [9.132, 4.556, 20.765], [2.098, 8.078, 24.56], [5.85, 1.846, 20.277], [2.05, 7.078, 21.087], [5.673, 9.841, 20.957], [7.352, 8.396, 22.749], [9.351, 3.595, 17.367], [5.593, 5.634, 24.512], [9.21, 9.774, 20.745], [3.836, 0.417, 22.546], [5.367, 7.613, 17.482], [5.599, 9.507, 23.03], [5.591, 2.826, 24.558], [1.964, 9.935, 20.966], [3.849, 8.392, 22.741], [3.836, 8.416, 19.76], [3.843, 1.677, 24.127], [2.186, 3.648, 19.074], [3.845, 3.14, 22.733], [4.288, 3.345, 18.658], [7.347, 6.925, 24.136], [0.351, 8.396, 22.739], [0.352, 5.673, 22.546], [7.341, 3.146, 22.739], [0.374, 0.726, 20.447], [0.351, 6.93, 24.129], [2.1, 9.514, 23.032], [3.852, 5.669, 22.55], [9.271, 5.512, 16.944], [5.85, 7.056, 20.126], [9.027, 9.071, 17.115], [7.344, 1.68, 24.13], [9.103, 8.076, 24.561], [7.214, 9.165, 19.11], [0.046, 1.583, 13.512], [8.534, 3.15, 13.702], [3.272, 5.766, 18.754], [1.939, 3.719, 16.993], [8.982, 1.738, 20.815], [2.058, 0.057, 17.603], [8.37, 0.948, 15.347], [1.911, 0.166, 12.611], [4.751, 6.44, 16.176], [4.785, 10.145, 18.46], [6.678, 4.89, 14.365], [8.038, 5.588, 15.543], [0.484, 2.562, 19.483], [1.861, 2.408, 15.931], [1.282, 7.78, 14.968], [4.486, 3.039, 15.288], [3.072, 6.703, 15.925], [0.536, 9.547, 14.509], [6.978, 5.649, 12.67], [9.079, 7.164, 20.76], [5.503, 8.629, 18.873], [5.042, 4.738, 16.232], [5.625, 3.406, 19.641], [0.186, 10.334, 18.656], [2.432, 3.015, 14.509]]}, "structure_after_r2SCAN": {"cell_angstrom": [10.5, 10.5, 30.0], "elements": "Si Si O O O Si O Si Si O O Si O O Si O O O O O O Si O O Si Si Si Si O O O Si O O O O Si O Si O O O O O Si O O O Si O O Si O Si O O Si O O O Si O Si O O O O O Si O Si O O O O Hf O Hf O Hf O O Hf O Hf Hf O O Hf O O O Hf O Hf O Hf O O O Hf O Hf O Hf Hf O Hf O O O O O O O O O O O O Hf O O O O Hf Hf O O Hf O O O Hf Hf Hf O Hf O O Hf O O O O O O O Sc O O V O Sc O O V Sc Sc O O O O V O V O O", "tags": "011011000100011110110110101111011001110111111100100100111010000011000100212111112222122221121212211111221112212111212121221212121222212221112211111111111111111111111111", "positions_angstrom": [[5.265, 9.789, 6.495], [7.582, 5.754, 9.53], [2.707, 7.581, 12.144], [4.364, 3.748, 6.899], [8.676, 5.274, 10.633], [1.806, 6.214, 12.267], [2.082, 4.79, 7.55], [4.171, 7.804, 8.508], [0.012, 1.104, 7.222], [3.553, 2.151, 12.166], [4.382, 6.175, 8.227], [0.307, 8.926, 6.23], [2.952, 1.602, 7.705], [9.039, 1.827, 11.434], [8.692, 9.119, 11.314], [7.108, 1.017, 13.09], [5.306, 7.675, 12.354], [5.263, 8.869, 7.872], [10.465, 3.838, 11.895], [7.618, 10.269, 10.83], [6.665, 4.502, 9.02], [4.045, 8.339, 11.638], [1.791, 2.931, 9.45], [0.81, 10.486, 6.333], [7.545, 1.22, 11.526], [8.231, 9.89, 6.467], [0.399, 10.455, 13.223], [6.727, 7.022, 11.964], [2.689, 4.844, 12.196], [3.137, 1.442, 16.499], [0.596, 0.721, 8.72], [7.559, 1.898, 14.381], [1.065, 6.429, 13.675], [3.448, 6.298, 5.859], [4.139, 8.991, 5.569], [7.923, 8.074, 12.266], [3.121, 0.64, 11.739], [6.664, 2.411, 10.929], [2.056, 1.378, 9.038], [4.164, 9.93, 12.015], [9.306, 8.345, 10.036], [2.471, 1.11, 19.441], [6.642, 6.786, 10.346], [6.33, 2.685, 15.067], [10.237, 4.882, 10.627], [4.705, 3.982, 13.576], [1.498, 8.148, 5.439], [10.365, 4.466, 9.026], [9.695, 2.643, 12.654], [6.758, 9.815, 5.808], [2.825, 8.132, 7.65], [5.876, 3.395, 9.93], [8.307, 6.558, 8.319], [2.994, 7.885, 6.042], [4.04, 8.142, 10.045], [2.852, 0.579, 10.15], [3.891, 3.777, 12.182], [8.932, 0.849, 6.858], [9.87, 9.792, 12.175], [9.318, 9.075, 5.541], [3.603, 5.219, 7.12], [0.397, 2.699, 7.111], [4.455, 2.186, 7.506], [5.073, 0.924, 6.669], [4.756, 4.118, 10.848], [0.766, 6.08, 11.003], [5.297, 2.321, 8.905], [10.45, 8.149, 7.648], [1.056, 3.74, 8.22], [0.533, 1.082, 16.59], [9.045, 8.014, 8.478], [8.076, 9.159, 7.9], [1.927, 5.498, 24.708], [5.384, 6.693, 14.997], [8.923, 5.498, 24.705], [9.102, 8.413, 19.135], [6.964, 4.0, 19.276], [3.592, 6.302, 20.77], [0.39, 7.564, 19.261], [7.263, 0.243, 20.571], [8.916, 2.688, 24.764], [1.922, 0.247, 24.714], [0.174, 1.539, 24.342], [0.178, 0.286, 22.759], [8.876, 2.954, 19.53], [8.929, 9.377, 23.245], [8.928, 0.249, 24.716], [0.173, 3.012, 22.956], [3.675, 6.787, 24.34], [1.81, 8.62, 17.133], [0.509, 5.062, 18.963], [5.424, 7.937, 24.768], [7.397, 5.856, 20.507], [5.42, 0.247, 24.701], [1.638, 6.73, 17.914], [7.182, 0.28, 22.758], [1.926, 4.125, 23.237], [7.973, 1.133, 18.733], [2.022, 4.322, 21.093], [5.193, 4.418, 21.095], [9.105, 0.484, 17.159], [8.262, 6.395, 18.641], [8.92, 4.123, 23.239], [7.161, 5.534, 22.758], [0.216, 6.051, 20.745], [3.614, 10.305, 20.54], [0.206, 6.417, 16.519], [5.418, 4.127, 23.241], [1.927, 2.69, 24.765], [8.962, 4.45, 20.99], [1.925, 7.94, 24.766], [5.683, 1.702, 20.464], [1.86, 6.955, 21.312], [5.496, 9.69, 21.159], [7.179, 8.258, 22.956], [9.191, 3.39, 17.608], [5.42, 5.495, 24.719], [9.057, 9.643, 20.908], [3.663, 0.278, 22.753], [5.215, 7.398, 17.706], [5.425, 9.369, 23.237], [5.417, 2.688, 24.765], [1.789, 9.81, 21.175], [3.676, 8.254, 22.948], [3.646, 8.258, 19.958], [3.67, 1.538, 24.334], [2.002, 3.546, 19.264], [3.672, 3.002, 22.94], [4.109, 3.242, 18.887], [7.174, 6.787, 24.342], [0.178, 8.258, 22.946], [0.179, 5.535, 22.753], [7.167, 3.008, 22.946], [0.2, 0.569, 20.646], [0.178, 6.791, 24.336], [1.926, 9.376, 23.239], [3.679, 5.531, 22.757], [9.118, 5.314, 17.149], [5.658, 6.907, 20.356], [8.828, 9.089, 17.269], [7.17, 1.541, 24.336], [8.93, 7.938, 24.768], [7.047, 8.994, 19.327], [-0.006, 1.53, 13.546], [8.52, 3.108, 13.737], [3.042, 5.638, 18.954], [1.73, 3.606, 17.195], [8.805, 1.598, 21.047], [1.87, -0.04, 17.735], [8.257, 0.978, 15.481], [1.82, 0.171, 12.518], [4.587, 6.29, 16.343], [4.639, 9.942, 18.649], [6.549, 4.88, 14.426], [7.863, 5.384, 15.766], [0.337, 2.441, 19.763], [1.739, 2.337, 16.077], [1.101, 7.702, 15.109], [4.365, 2.954, 15.25], [2.917, 6.602, 16.124], [0.565, 9.501, 14.504], [6.966, 5.674, 12.768], [8.896, 7.065, 20.948], [5.344, 8.436, 19.083], [4.832, 4.584, 16.35], [5.463, 3.27, 19.843], [0.014, 10.256, 18.817], [2.288, 3.008, 14.665]]}, "run_times": ["melt and quench of 2 cells with the learned potential PET-MAD, 64 runs (168 atoms): 1,994 to 5,073 s each on 4 vCPUs (AMD EPYC, Intel Xeon).", "r²SCAN relaxation, 128 runs (168 atoms): 128 to 999 s each on 16 vCPUs (AMD EPYC, Intel Xeon).", "HSE06 single point, 4 runs (168 atoms): 721 to 1,553 s each on 16 vCPUs (AMD EPYC, Intel Xeon)."]}